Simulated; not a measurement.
{"formula": "Ba2W3O10", "space_group": "C2/m", "property": "band gap", "method": {"name": "HSE06, without phonons or spin–orbit coupling", "program": "dft", "known_error": "In our one test on a magnet of a 4d or 5d metal HSE06's gap was about 2 eV wider than the measured one, and in 44 magnetic insulators of 3d metals it missed by 0.7 eV on average."}, "notes": ["Those differ slightly, which adds to the error of any difference between the runs, and can by itself fail a check.", "HSE06's band edges were sought on its k-mesh, at points where the ground state's bands lie at or near their edges, and where its own levels pointed to a narrower gap. So a place that symmetry doesn't fix is usually taken from those bands, and is only rough.", "Spin–orbit coupling, which is left out, may change this gap.", "An atomic sphere holds only a third to three quarters of a 4d or 5d ion's spin.", "Coordinates of k are in the reciprocal axes of the conventional cell.", "The remaining notes are on the crystal's structure and ground state.", "The gap in r²SCAN+U may be too narrow, but a U on Mo or W can also open a gap in a crystal that is really a metal.", "The magnetic orders were compared without spin–orbit coupling, which is strong on W, and can change which is lowest.", "r²SCAN+U can choose the wrong magnetic order, or give one to a crystal that really has none.", "A U can give moments to a compound with one d electron that really has none, as it does the metal SrVO₃, and VO₂, whose ions really pair."], "caution": "Some of these results are doubtful; see the notes after them.", "structure": {"cell": {"a": 18.548, "b": 6.134, "c": 7.816, "beta": 113.06}, "sites": [["Ba", "4i", 0.1084, 0, 0.7188], ["Ba", "4i", 0.2092, 0, 0.3151], ["W", "4g", 0, 0.247, 0], ["W", "4i", 0.3153, 0, 0.9794], ["W", "4i", 0.4187, 0, 0.5289], ["O", "4e", 0.25, 0.25, 0], ["O", "4h", 0, 0.2979, 0.5], ["O", "4i", 0.0227, 0, 0.1751], ["O", "4i", 0.2703, 0, 0.7314], ["O", "4i", 0.3684, 0, 0.2528], ["O", "4i", 0.473, 0, 0.7996], ["O", "8j", 0.1039, 0.2701, 0.0191], ["O", "8j", 0.143, 0.2722, 0.4763]], "relaxed_in": "r²SCAN+U (U = 3 eV on W)", "starting_structure": "a calculated one from the Alexandria database"}, "values": {"band_gap_eV": 0.94, "gap_type": "indirect, but nearly direct", "valence_top_at": "near k = (0.01, 0.46, 0.01)", "conduction_bottom_at": "near k = (0.04, 0.41, 0)", "least_direct_gap_eV": 0.95, "least_direct_gap_at": "near k = (0.01, 0.46, 0.01)", "band_gap_with_spin_orbit_eV": null, "sizes_of_the_largest_moments_within_atomic_spheres_μB": {"W": 0.35}}, "ground_state": {"method": "r²SCAN+U", "program": "dft", "energy_above_hull_meV_per_atom": 41, "band_gap_eV": 1.22, "band_gap_with_spin_orbit_eV": 1.19, "magnetic_order": "antiferromagnetic"}, "notes_on_the_results": {"notes": ["At their nearest, the two edges' k-points lie 0.06 Å⁻¹ apart.", "HSE06 can hold up moments and open a false gap in a compound of a 4d or 5d metal that is really a metal, as many ruthenates and molybdates are.", "HSE06 with spin–orbit coupling isn't set up here for magnets. The change that the coupling makes in r²SCAN+U would leave a gap of 0.92 eV, but what it does to this partly filled shell there needn't hold in HSE06.", "The remaining notes are on the crystal's structure and ground state.", "A U works against bonds between atoms of Mo or W, and favours moments in their place: in our tests with r²SCAN, it removed the pairs of MoO₂'s measured structure, and took the real La₂Mo₂O₇ from 9 to 67 meV per atom above the hull. Here such atoms have moments and lie near enough to bond, so those moments, the structure and any gap may be false, and the crystal may seem more stable than it is."]}, "run_times": {"this_property": ["HSE06 single point with band energies (30 atoms, 36 k-points, bands at 9 k-points, spin-polarised): 3.0 min on 32 vCPUs (AMD EPYC).", "PBEsol+U single point, 2 runs (30 atoms, 8 k-points, spin-polarised): 21 to 23 s each on 4 vCPUs (AMD EPYC).", "PBEsol+U search for the lowest filling of the orbitals (30 atoms, 8 k-points, spin-polarised, light settings): 1.9 min on 4 vCPUs (AMD EPYC).", "HSE06 single point with band energies (30 atoms, 36 k-points, bands at 9 k-points, spin-polarised): 13 min on 32 vCPUs (AMD EPYC).", "Together these used 8.5 vCPU-hours."]}}